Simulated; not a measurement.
{"formula": "CoGe2", "space_group": "C2/m", "property": "plasma frequency and Fermi velocity", "method": {"name": "r²SCAN", "program": "The DFT code and BoltzTraP2 26.3.1", "known_error": "In our tests on 28 metals, its plasma frequencies missed the measured ones by 13% in the median and were mostly too high, most of all in the magnets Fe and FeSn, at 1.7 and 2.6 times the measured."}, "notes": ["BoltzTraP2 interpolated the bands from 1691 irreducible k-points. The sums over the Fermi surface are at 300 K, without spin–orbit coupling. The plasma frequency is Drude's, unscreened. All electrons are taken to have one mean free path λ, which isn't calculated. Correlations that make electrons heavier are left out.", "The remaining notes are on the crystal's structure and ground state.", "r²SCAN puts the magnetic metals Cr, Fe and Co too low in energy beside many of their compounds, so one that has been made can seem unstable, most of all where that element is among its competing phases."], "caution": "The crystal's structure or ground state is in some doubt; see the notes after the results.", "values": {"plasma_frequency_eV": 3.83, "rms_fermi_velocity_1e5_m_per_s": 3.93, "resistivity_times_mean_free_path_1e-16_ohm_m2": 14.8, "lowest_plasma_frequency_eV": 2.64, "highest_plasma_frequency_eV": 4.66, "resistivity_times_mean_free_path_along_best_axis_1e-16_ohm_m2": 10.6, "resistivity_times_mean_free_path_along_worst_axis_1e-16_ohm_m2": 30.6}, "structure": {"cell": {"a": 8.32, "b": 3.394, "c": 7.014, "beta": 120.23}, "sites": [["Co", "4i", 0.1515, 0, 0.1915], ["Ge", "4i", 0.165, 0, 0.5588], ["Ge", "4i", 0.4041, 0, 0.1072]], "relaxed_in": "r²SCAN", "starting_structure": "a calculated one from the Alexandria database"}, "ground_state": {"method": "r²SCAN", "program": "dft", "energy_above_hull_meV_per_atom": 115, "magnetic_order": "none"}, "notes_on_the_results": {"notes": ["The plasma frequency is 4.66 eV along b, 3.91 at 9° from c and 2.64 at 9° from the normal to the bc plane, with a root mean square of 3.83. On their own k-mesh, these sums have 0.52 states per eV and atom at the Fermi level.", "The resistivity times λ is 10.6 × 10⁻¹⁶ Ω m² along b, 13.1 at 10° from c and 30.6 at 10° from the normal to the bc plane, with a harmonic mean of 14.8.", "The remaining notes are on the crystal's structure and ground state.", "Another structure of this formula, one from the Materials Project in space group Cmce, lies 55 meV per atom below the crystal."]}, "run_times": {"this_property": ["r²SCAN single point with band energies (6 atoms, 540 k-points, bands at 224 k-points): 17 s on 4 vCPUs (AMD EPYC).", "r²SCAN single point with band energies, 4 runs (6 atoms, 540 k-points): from 11 s (bands at 700 k-points) to 14 s (bands at 1,691 k-points) on 16 vCPUs (AMD EPYC), summing to 48 s.", "BoltzTraP2, band interpolation and Boltzmann transport, 3 runs (6 atoms, 4 bands): from 3 s (224 irreducible k-points) to 14 s (1,691 irreducible k-points) on 4 vCPUs (AMD EPYC), summing to 22 s.", "Together these used 15 vCPU-minutes."]}}